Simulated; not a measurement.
{"formula": "Ba3ZrNb2O9", "space_group": "P-3m1", "property": "a calculation that gave no result", "of": {"calculation": "the phonons' Boltzmann equation", "settings": {"functional": "r2SCAN", "temperature": 300, "grain": 100}}, "method": {"name": "the phonons' Boltzmann equation, for the crystal as relaxed in r²SCAN", "program": "dft"}, "notes": ["The remaining notes are on the crystal's structure and ground state.", "Without a U, r²SCAN can turn an insulating oxide or halide with moments into a metal.", "r²SCAN can give a metal moments that are too large, or that the real one lacks, and can choose the wrong order."], "caution": "The crystal's structure or ground state is in some doubt; see the notes after the results.", "structure": {"cell": {"a": 5.849, "c": 7.158}, "sites": [["Ba", "1a", 0, 0, 0], ["Ba", "2d", "1/3", "2/3", 0.3339], ["Zr", "1b", 0, 0, 0.5], ["Nb", "2d", "1/3", "2/3", 0.8378], ["O", "3e", 0.5, 0, 0], ["O", "6i", 0.1695, 0.8305, 0.6713]], "relaxed_in": "r²SCAN", "starting_structure": "a calculated one, made by putting other elements into a structure from the Materials Project or the Crystallography Open Database and relaxing it with the learned potential PET-OMat"}, "ground_state": {"method": "r²SCAN", "program": "dft", "energy_above_hull_meV_per_atom": 13, "magnetic_order": "ferromagnetic", "kind_of_order_is_decided_in_this_method": false}, "notes_on_the_results": {"notes": ["The conductivity isn't settled, since in 2 of the first 2 pairs of displaced supercells the electrons settled with other magnetic moments than the crystal's at rest. The supercells have other k-points and another smearing than the ground state, which can change a metal's moments too.", "The remaining notes are on the crystal's structure and ground state.", "The magnetic order is undecided, since the lowest states are too close to rank with confidence.", "The ground state's Fermi level lies about 0.8 eV above a gap of about 2.9 eV, with 2 electrons between them for every 15 atoms."]}, "run_times": {"this_calculation": ["Drawing of randomly displaced supercells: 2 s on 4 vCPUs (AMD EPYC).", "r²SCAN single point, 4 runs (spin-polarised): from 41 s (45 atoms, 3×3×3 k-mesh) to 5.8 min (75 atoms, 18 k-points) on 16 vCPUs (AMD EPYC), summing to 9.0 min.", "Together these used 2.4 vCPU-hours."]}}